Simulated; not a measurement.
{"formula": "YPdPt4", "space_group": "F-43m", "property": "Bader charges", "method": {"name": "r²SCAN, with Bader's analysis of the density", "program": "our DFT code", "known_error": "In our tests on over 100 crystals, our DFT code's and VASP's mean charges of an element differed by 0.01 e in the median, and by about 0.3 e at most, in perchlorates, where our DFT code's match a calculation with all the electrons."}, "notes": ["A Bader charge is not an oxidation state: in a salt it's usually smaller, and in an alloy it also counts how the atoms share the space.", "Our own script averages the atoms' charges, and gives any maximum of the density on a bond between two like atoms of a non-metal or metalloid to those atoms.", "Electrons between the atoms, as in an electride, count as an atom's unless the density has a maximum there.", "The values leave out spin–orbit coupling."], "caution": "The crystal's structure or ground state is in some doubt; see the notes after the results.", "values": {"mean_charges_e": {"Y": 1.91, "Pd": -0.1, "Pt": -0.45}, "mean_basin_volumes_Å3": {"Y": 13.7, "Pd": 18.2, "Pt": 18.2}}, "structure": {"cell": {"a": 7.479}, "sites": [["Y", "4a", 0, 0, 0], ["Pd", "4c", 0.25, 0.25, 0.25], ["Pt", "16e", 0.6246, 0.6246, 0.6246]], "relaxed_in": "r²SCAN", "starting_structure": "a calculated one from the Open Quantum Materials Database"}, "ground_state": {"method": "r²SCAN", "program": "our DFT code", "energy_above_hull_meV_per_atom": 0, "magnetic_order": "none"}, "notes_on_the_results": {"notes": ["The remaining notes are on the crystal's structure and ground state.", "Learned potentials relaxed some other structures of this formula and put them higher, and DFT didn't calculate them, so one may still be lower."]}, "run_times": {"this_property": ["Our DFT code, r²SCAN single point with Bader charges (6 atoms, 1,024 k-points): 14 s on 4 vCPUs (AMD EPYC)."]}}